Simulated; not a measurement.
{"formula": "Sr2AlSbO6", "space_group": "Fm-3m", "property": "shifts of the vibrations at Γ with pressure", "method": {"name": "harmonic modes at Γ, from force constants by perturbation theory in r²SCAN, in cells with 2% less and more volume, with the shape and atoms relaxed", "program": "The DFT code, with our own scripts for the modes and their slopes", "known_error": "In our tests on 14 insulators without moments, half of 62 measured slopes, all under 10 cm⁻¹ per GPa, were met within 0.4, and nine in ten within 1.1."}, "notes": ["A Grüneisen parameter is −d ln ν/d ln V, and a slope is that times the frequency over the bulk modulus, both at zero pressure and 0 K.", "A line whose frequency is imaginary or zero is given no shift.", "In our tests, two codes' Grüneisen parameters differed by up to 0.15 for lines above 170 cm⁻¹, and mostly by up to 0.4 for those from 90 to 150, and none under 90 was compared. For a line near 90 cm⁻¹ that pressure softens fast, they were −5.9 and −4.4.", "Polar modes are taken at their transverse frequencies.", "A negative frequency is an imaginary one.", "The values leave out spin–orbit coupling.", "The remaining notes are on the crystal's structure and ground state.", "The gap in r²SCAN is typically 20 to 30% too narrow, by our tests."], "caution": "Some of these results are doubtful; see the notes after them.", "structure": {"cell": {"a": 7.771}, "sites": [["Sr", "8c", 0.25, 0.25, 0.25], ["Al", "4a", 0, 0, 0], ["Sb", "4b", 0.5, 0.5, 0.5], ["O", "24e", 0.2464, 0, 0]], "relaxed_in": "r²SCAN", "starting_structure": "a calculated one from the Open Quantum Materials Database"}, "values": {"highest_mode_slope_cm-1_per_GPa": null, "highest_mode_gruneisen_parameter": null, "least_gruneisen_parameter_of_modes_from_50_cm-1": null, "modes": [{"frequency_cm-1": -51, "symmetry": "T1g", "allowed_in": "neither Raman nor infrared", "gruneisen_parameter": null, "slope_cm-1_per_GPa": null, "kinetic_energy_and_motion": "O 100%"}, {"frequency_cm-1": 146, "symmetry": "T2g", "allowed_in": "Raman", "gruneisen_parameter": null, "slope_cm-1_per_GPa": null, "kinetic_energy_and_motion": "Sr 100%"}, {"frequency_cm-1": 156, "symmetry": "T1u", "allowed_in": "infrared", "gruneisen_parameter": null, "slope_cm-1_per_GPa": null, "kinetic_energy_and_motion": "Sr 58%, O 22%, Sb 18%"}, {"frequency_cm-1": 276, "symmetry": "T2u", "allowed_in": "neither Raman nor infrared", "gruneisen_parameter": null, "slope_cm-1_per_GPa": null, "kinetic_energy_and_motion": "O 100%"}, {"frequency_cm-1": 318, "symmetry": "T1u", "allowed_in": "infrared", "gruneisen_parameter": null, "slope_cm-1_per_GPa": null, "kinetic_energy_and_motion": "O 61%, Sb 32%"}, {"frequency_cm-1": 417, "symmetry": "T1u", "allowed_in": "infrared", "gruneisen_parameter": null, "slope_cm-1_per_GPa": null, "kinetic_energy_and_motion": "Al 85%, Sb 15%; stretches Al–O"}, {"frequency_cm-1": 427, "symmetry": "T2g", "allowed_in": "Raman", "gruneisen_parameter": null, "slope_cm-1_per_GPa": null, "kinetic_energy_and_motion": "O 100%"}, {"frequency_cm-1": 537, "symmetry": "Eg", "allowed_in": "Raman", "gruneisen_parameter": null, "slope_cm-1_per_GPa": null, "kinetic_energy_and_motion": "O 100%; stretches Sb–O and Al–O"}, {"frequency_cm-1": 684, "symmetry": "T1u", "allowed_in": "infrared", "gruneisen_parameter": null, "slope_cm-1_per_GPa": null, "kinetic_energy_and_motion": "O 94%; stretches Sb–O and Al–O"}, {"frequency_cm-1": 822, "symmetry": "A1g", "allowed_in": "Raman", "gruneisen_parameter": null, "slope_cm-1_per_GPa": null, "kinetic_energy_and_motion": "O 100%; stretches Sb–O and Al–O"}], "bulk_modulus_GPa": 177}, "ground_state": {"method": "r²SCAN", "program": "dft", "energy_above_hull_meV_per_atom": 0, "magnetic_order": "none"}, "notes_on_the_results": {"notes": ["An imaginary frequency means that in r²SCAN the crystal would distort along that vibration. Moving the atoms along the vibration at 51i cm⁻¹ would lower the space group to I4/m, R-3 or C2/m, or further, depending on how its components are combined.", "No shift counts as a value, since the structure is unstable as calculated.", "Its harmonic spectrum, by frozen waves, has a mode of 51i cm⁻¹ at Γ, so the crystal may distort at 0 K, and all of this is for the undistorted structure."]}, "run_times": {"this_property": ["r²SCAN relaxation in a fixed cell, 3 runs (10 atoms, 7×7×7 k-mesh): from 6 s to 12 s (both of those: 3 steps) on 4 vCPUs, summing to 27 s.", "r²SCAN DFPT Γ-point phonons with their ground state, 3 runs (10 atoms, 5×5×5 k-mesh): 16 to 30 s each on 4 vCPUs, summing to 72 s.", "Together these used 6.6 vCPU-minutes."]}}